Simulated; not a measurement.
{"formula": "Ba3LaIr2O9", "space_group": "C2/c", "property": "surface energy and work function", "of": {"face": "(0 0 1)", "termination": "half a plane of BaO, with O at 0.10 Å beneath it as cut"}, "method": {"name": "r²SCAN on a slab", "program": "dft", "known_error": "In our r²SCAN tests on four faces of Fe and Ni, work functions were 0.25 to 1.0 eV too low, and Fe's mean surface energy matched measurement; other magnets' are untested."}, "notes": ["The slab was started in the crystal's magnetic order, and no other was tried at the face.", "The surface stress is rough: in our test on one face of a metal, it went from 0.8 to 1.9 N/m with the mesh and the thickness.", "The cut leaves half of one plane on each side, and a face that ends in a whole plane can have very different values.", "The cut breaks 26.0 Ba–O (2.84 to 3.20 Å), 9.8 Ir–O (2.05 Å) and 3.3 Ir–Ir (2.47 Å) bonds per nm², for the two new faces together.", "The slab is bare and stoichiometric. A learned potential (PET-OMat) chose its cut and starting positions, from which r²SCAN relaxed it. A reconstruction may have been missed, and no other thickness was tried.", "The values leave out spin–orbit coupling.", "The remaining notes are on the crystal's structure and ground state.", "Without a U, r²SCAN can turn an insulating oxide or halide with moments into a metal.", "r²SCAN can give a metal moments that are too large, or that the real one lacks, and can choose the wrong order."], "caution": "Some of these results are doubtful; see the notes after them.", "values": {"surface_energy_J_per_m2": 1.0, "work_function_eV": 3.65, "tensile_surface_stress_averaged_over_directions_N_per_m": -1.6, "outer_atoms_move_out_from_slab_middle_A": {"O": 0.19, "Ba": 0.17}}, "structure": {"cell": {"a": 5.97, "b": 10.305, "c": 15.022, "beta": 91.07}, "sites": [["Ba", "4e", 0, 0.0017, 0.25], ["Ba", "8f", 0.0047, 0.3338, 0.6022], ["La", "4a", 0, 0, 0], ["Ir", "8f", 0.0103, 0.3336, 0.1678], ["O", "4e", 0, 0.4923, 0.25], ["O", "8f", 0.0207, 0.1779, 0.0951], ["O", "8f", 0.2083, 0.4082, 0.415], ["O", "8f", 0.2386, 0.2569, 0.2564], ["O", "8f", 0.252, 0.4093, 0.1]], "relaxed_in": "r²SCAN", "starting_structure": "a calculated one from the Materials Project", "slab": {"atoms": 60, "thickness_A": 15.0, "surface_cell": {"a": 5.97, "b": 10.3, "gamma": 90.0}}}, "ground_state": {"method": "r²SCAN", "program": "dft", "energy_above_hull_meV_per_atom": 0, "magnetic_order": "ferromagnetic", "kind_of_order_is_decided_in_this_method": false}, "notes_on_the_results": {"notes": ["Relaxing moves O atoms by up to 1.1 Å, so the values are of a face that has rearranged, and may no longer end as it was cut.", "The remaining notes are on the crystal's structure and ground state.", "The magnetic order is undecided, since the lowest states are too close to rank with confidence."]}, "run_times": {"this_property": ["The learned potential PET-OMat, first guess at the structure, which DFT may not use (30 atoms): 10 s on 4 vCPUs (Intel Xeon).", "The learned potential PET-OMat, screening and relaxations of candidate slabs, 4 runs: from 3.0 min (at most 96 atoms, 1 face) to 13 min (at most 96 atoms, 12 faces) on 16 vCPUs (AMD EPYC), summing to 26 min.", "r²SCAN relaxation in a fixed cell, 4 runs (spin-polarised, cell with vacuum): from 4.4 min (60 atoms, 21 k-points, 6 steps) to 28 min (90 atoms, 21 k-points, 8 steps) on 16 vCPUs, summing to 50 min.", "r²SCAN single point, 7 runs (spin-polarised): from 2.5 min (60 atoms, 300 k-points) to 19 min (90 atoms, 40 k-points, cell with vacuum) on 16 vCPUs, summing to 51 min.", "Together these used 34 vCPU-hours.", "These runs were for 4 cuts of its faces together."]}}